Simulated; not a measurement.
{"formula": "AgPSe3", "space_group": "P2_1/c", "property": "electric field gradients and quadrupole couplings", "method": {"name": "r²SCAN+rVV10", "program": "dft", "known_error": "In our tests on 74 crystals, 83 quadrupole couplings of various elements lay typically 10% from the measured ones, and within 25% four times in five, though small ones can be far off."}, "notes": ["The gradients are for atoms at rest. Vzz is the tensor's principal value of largest size. A site's number counts its element's sites in the structure's order.", "The remaining notes are on the crystal's structure and ground state.", "r²SCAN+rVV10 puts Cu's and Ag's filled d levels too high, so such a compound's gap is typically 0.6 to 1.1 eV too narrow, and can close."], "caution": "Some of these results are doubtful; see the notes after them.", "values": {"sites": {"Ag": {"Vzz_1e21_V_per_m2": 1.66, "asymmetry": 0.92, "Vzz_axis": "at 52° to its shortest bond (to Se)"}, "P": {"Vzz_1e21_V_per_m2": 1.42, "asymmetry": 0.48}, "Se1": {"Vzz_1e21_V_per_m2": -40.4, "asymmetry": 0.85}, "Se2": {"Vzz_1e21_V_per_m2": 40.8, "asymmetry": 0.66}, "Se3": {"Vzz_1e21_V_per_m2": 38.1, "asymmetry": 0.99}}}, "structure": {"cell": {"a": 6.647, "b": 6.757, "c": 11.495, "beta": 114.64}, "sites": [["Ag", "4e", 0.2162, 0.1139, 0.1835], ["P", "4e", 0.3721, 0.6094, 0.4409], ["Se", "4e", 0.1191, 0.05, 0.7725], ["Se", "4e", 0.2126, 0.7184, 0.5596], ["Se", "4e", 0.4431, 0.1531, 0.6]], "relaxed_in": "r²SCAN+rVV10", "starting_structure": "a calculated one from the Alexandria database"}, "ground_state": {"method": "r²SCAN+rVV10", "program": "dft", "energy_above_hull_meV_per_atom": 53, "magnetic_order": "none"}, "notes_on_the_results": {"notes": ["By Löwdin's projections, Ag's d orbitals hold 9.76 electrons, and dxy + dx²−y² − (dxz + dyz)/2 − dz² is +0.01, with z along the axis of Vzz. These counts move charge from anions to cations, so they compare only between sites with like neighbours, and to about 0.03 electron. A positive imbalance makes Vzz more positive, but uneven p orbitals, which aren't counted, often outweigh it.", "At P, Se1, Se2 and Se3, a coarser mesh of k-points may change the gradient by up to a quarter, or by 0.04 × 10²¹ V/m² where it is small.", "Where the asymmetry is near 1, Vzz's sign and axis say little.", "The remaining notes are on the crystal's structure and ground state.", "Another structure of this formula, one built by analogy in space group C2/m, lies 38 meV per atom below the crystal."]}, "run_times": {"this_property": ["r²SCAN+rVV10 single point with electric field gradients, 2 runs (20 atoms): 44 s (192 k-points) and 91 s (400 k-points) on 16 vCPUs (Intel Xeon).", "r²SCAN+rVV10 single point (20 atoms, 192 k-points): 78 s on 16 vCPUs (Intel Xeon).", "Together these used 57 vCPU-minutes."]}}